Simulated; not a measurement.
{"formula": "ScCu", "space_group": "Pm-3m", "property": "relaxed structure and ground state", "method": {"name": "r²SCAN+D3", "program": "dft", "in_general": "The crystal is relaxed with density functional theory in a plane-wave PAW code, using r²SCAN+D3, with spin. That is r²SCAN, a meta-GGA functional, with the D3(BJ) correction for dispersion forces. DFT starts from a learned potential's guess (PET-MAD or PET-OMat) where that lies near the starting structure, and from the starting structure too where the guess goes far. A few collinear magnetic orders are tried wherever a moment survives, and the relaxation keeps the starting symmetry unless such an order lowers it. All this is at 0 K, for perfectly ordered crystals, without zero-point energy, spin–orbit coupling or a Hubbard U. D3 adds an attraction between pairs of atoms, whose strength goes by their elements and their numbers of neighbours. It is used with Becke–Johnson damping and without its three-body term. D4 has one, but its pair terms differ too, since they depend on charges and have other fitted numbers. In the binding between layers, chains or molecules, that difference outweighed the triples in about half of 38 crystals that we compared. For some elements the pairs' strength can change abruptly with the number of neighbours, which put steps of up to 75 meV per atom in the energies of their measured crystals as we scaled the cells. Such steps turned up with Cr, Mn, Fe, Co, Ni, Ge, Mo, Tc, Ru, Pd, In, Sn, W, Re, Tl and Pb, though seldom with some of them."}, "structure": {"cell": {"a": 3.212}, "sites": [["Sc", "1a", 0, 0, 0], ["Cu", "1b", 0.5, 0.5, 0.5]], "relaxed_in": "r²SCAN+D3", "starting_structure": "a measured one from the Crystallography Open Database", "before_relaxation": {"space_group": "Pm-3m", "cell": {"a": 3.256}, "sites": [["Sc", "1a", 0, 0, 0], ["Cu", "1b", 0.5, 0.5, 0.5]]}}, "values": {"volume_Å3_per_atom": 16.56, "density_g_per_cm3": 5.44, "formation_energy_eV_per_atom": -0.265, "band_gap_eV": 0.0, "magnetic_order": "none"}, "measured": ["Measured at an unlisted temperature: a = 3.256 Å (Transactions of the Metallurgical Society of AIME 224, 1082, 1962; COD 1523972). The relaxed volume is 4.0% smaller."], "notes_on_the_results": {"notes": ["Relaxed ScCu: space group Pm-3m, 2 atoms in the primitive cell, 16.56 Å³ per atom, 5.44 g/cm³", "Neighbours: Sc has 8 Cu at 2.78 Å and 6 Sc at 3.21 Å. Cu has 8 Sc at 2.78 Å and 6 Cu at 3.21 Å.", "Formation energy: −0.265 eV per atom, from hcp Sc (space group P6_3/mmc, ferromagnetic in r²SCAN+D3, unlike the real metal; the moments lower it by about 40 meV per atom) and fcc Cu (space group Fm-3m).", "Magnetism: no moments. No lower state came from starting with parallel or opposed spins.", "Band gap (r²SCAN+D3): none, so it is a metal. The density of states at the Fermi level, averaged over about 0.1 eV, is 0.60 per eV per atom."]}, "run_times": {"this_calculation": ["r²SCAN+D3 single point, 9 runs: from 4 s (2 atoms, 1,458 k-points, spin-polarised, light settings) to 11 s (4 atoms, 1,024 k-points, spin-polarised, light settings) on 4 vCPUs (Intel Xeon), summing to 60 s.", "r²SCAN+D3 relaxation, 2 runs (2 atoms): 8 s (2,916 k-points, 5 steps) and 9 s (6,912 k-points, 4 steps) on 4 vCPUs (Intel Xeon).", "r²SCAN+D3 single point with band energies (2 atoms, 1,372 k-points, bands at 231 k-points): 5 s on 4 vCPUs (Intel Xeon).", "s-dftd3, D3 dispersion energies at several volumes (2 atoms): 1 s on 4 vCPUs (Intel Xeon).", "Together these used 5.5 vCPU-minutes."]}}